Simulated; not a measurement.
{"formula": "Nb6FeAs2", "space_group": "P-62m", "property": "magnetic ordering temperature, exchange couplings and magnons", "method": {"name": "r²SCAN linear response, with a classical Monte Carlo", "program": "The DFT code and UppASD 6.0.2"}, "notes": ["The spins are turned slightly, with all the electrons free to relax, and the energy is mapped on E = −Σ J e·e over pairs of unit vectors, so a positive J favours parallel spins.", "The model leaves out anisotropy, which can hold a collinear order against a small gain.", "The Curie–Weiss temperature is much rougher than an ordering temperature, and can have the wrong sign where couplings compete.", "A coupling's neighbours are the number of such pairs that an atom of its first site has, on average.", "The remaining notes are on the crystal's structure and ground state.", "r²SCAN puts the magnetic metals Cr, Fe and Co too low in energy beside many of their compounds, so one that has been made can seem unstable, most of all where that element is among its competing phases.", "r²SCAN can give a metal moments that are too large, or that the real one lacks, and can choose the wrong order."], "caution": "Some of these results are doubtful; see the notes after them.", "values": {"neel_temperature_K": null, "mean_field_temperature_K": null, "curie_weiss_temperature_K": -162, "model_keeps_the_order": false, "magnon_bandwidth_meV": null, "mean_spins_with_what_they_induce_μB": {"Fe": 0.62}, "chief_couplings": [{"pair": "Fe–Fe", "distance_Å": 3.44, "neighbours": 2, "spins": "opposed", "J_meV": -7.5}, {"pair": "Fe–Fe", "distance_Å": 6.88, "neighbours": 2, "spins": "parallel", "J_meV": -2.58}, {"pair": "Fe–Fe", "distance_Å": 7.08, "neighbours": 6, "spins": "parallel", "J_meV": -0.7}, {"pair": "Fe–Fe", "distance_Å": 7.87, "neighbours": 12, "spins": "opposed", "J_meV": -1.76}, {"pair": "Fe–Fe", "distance_Å": 9.87, "neighbours": 12, "spins": "parallel", "J_meV": -0.14}, {"pair": "Fe–Fe", "distance_Å": 10.32, "neighbours": 2, "spins": "opposed", "J_meV": 1.26}, {"pair": "Fe–Fe", "distance_Å": 12.25, "neighbours": 6, "spins": "parallel", "J_meV": 0.39}]}, "structure": {"cell": {"a": 7.075, "c": 3.44}, "sites": [["Nb", "3f", 0.413, 0, 0], ["Nb", "3g", 0.7512, 0, 0.5], ["Fe", "1a", 0, 0, 0], ["As", "2d", "1/3", "2/3", 0.5]], "relaxed_in": "r²SCAN", "starting_structure": "a calculated one from the Alexandria database"}, "ground_state": {"method": "r²SCAN", "program": "dft", "energy_above_hull_meV_per_atom": 65, "magnetic_order": "antiferromagnetic"}, "notes_on_the_results": {"notes": ["The state that began with all its spins parallel has lost its moments, and lies 15 meV per spin above this order in r²SCAN, which is far less than parallel spins do in the model. So its spins don't follow the model, and none of these values can be relied on.", "In this calculation it is a metal.", "All of one atom's couplings add up to: Fe +21.5 meV. In such a sum each counts as positive where it favours this order. The model fades them out between 12 and 24 Å, and each sum is of the faded ones, though the chief couplings are given whole. In the model, parallel spins lie 32 meV per spin above this order, with the structure held.", "Cooled in UppASD, the model ends in a spiral or canted state, 0.18 meV per spin below this order. That gain is 1.7% of the cooled state's energy. In that state the Fe–Fe pairs at 6.88 Å that are parallel in this order have a mean cosine of 0.00, and the Fe–Fe pairs at 7.87 Å that are opposed in this order have a mean cosine of −0.71.", "In a classical Monte Carlo (UppASD) the cooled state orders at 44 K, against 85 K in mean field. Since that state isn't the collinear order that was calculated, neither of its temperatures is given as a value. Couplings from small turns may not hold so far from the calculated order, so they suggest only that turning some spins would lower it. Moments this small change their size as they turn, which the model leaves out, so the temperatures may be wrong by a factor of two or more.", "The response is on a k-mesh of 343 points, with a smearing of 0.1 eV.", "A metal's distant couplings converge slowly. In our test on 142 metals of up to 16 atoms, by the force theorem, a k-mesh 1.5 times as fine, with the couplings faded out by 36 Å, changed the mean-field temperature by a median 1%. It changed those stiffnesses and magnon speeds that we would give as values by a median 3%, and one in ten by over 14%, and it reversed the order's stability against small turns in 9 of the metals."]}, "run_times": {"this_property": ["r²SCAN single point (18 atoms, 4×4×4 k-mesh, spin-polarised, light settings): 35 s on 4 vCPUs (AMD EPYC).", "r²SCAN single point with exchange couplings (18 atoms, 7×7×7 k-mesh, spin-polarised): 7.6 min on 16 vCPUs (Intel Xeon).", "UppASD, classical Heisenberg Monte Carlo temperature scan with the model's ground state (2 spins and 372 couplings per cell, supercells of some thousands of spins): 3.2 min on 2 vCPUs (AMD EPYC).", "Together these used 2.2 vCPU-hours."]}}